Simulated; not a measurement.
{"formula": "Hf6RhZn5", "space_group": "Immm", "property": "orbital make-up of the electronic states", "method": {"name": "r²SCAN, with Löwdin's projections of the states", "program": "our DFT code", "known_error": "In our tests on 61 crystals, our DFT code and VASP agreed within 0.05 eV on a centre and 1 point on a share nine times in ten, but another choice of orbitals often changes a share by 10 to 60% of itself, and typically moves a centre by 0.1 eV, or by 0.3 for an early metal's d and 0.7 for a metal's p."}, "notes": ["Our DFT code projects the states on free atoms' orbitals, made orthogonal by Löwdin's method, and our own script averages over energy, so counts and shares are approximate.", "A shell's centre is the mean energy of the middle 80% of its filled states, over all its element's atoms, and its marks are the means around their 10% and 90% points. Its count includes its share of the bonds, so a formally empty shell has one too.", "In our tests against measurement (in arXiv:1505.05245 and arXiv:2007.11150), r²SCAN put the d states of Zn and Cd 1.6 to 3.2 eV too high.", "Energies are from the Fermi level, and states are counted down to −12 eV, or −17 for Hf 5d and Zn 3d. A shell may have gaps between its marks, so its centre is a mean and needn't be a level. Weight in a distant band can pull a mark far out, and the centre too.", "Densities of states are of both spins, and are converged to about 5%, except beside narrow peaks and in dips. Those at the Fermi level are averaged over about 0.1 eV, so beside a steep edge they take in its tail.", "The rest of the states lies in shells that aren't named, such as most elements' outer s, or in no orbital, as between the atoms. Most metals' empty p shells aren't projected on, so their neighbours' counts and shares take in part of that weight.", "These states are calculated without spin–orbit coupling, which would split Hf 5d."], "structure": {"cell": {"a": 4.63, "b": 6.536, "c": 13.959}, "sites": [["Hf", "4g", 0, 0.2479, 0], ["Hf", "8l", 0, 0.2511, 0.3342], ["Rh", "2b", 0, 0.5, 0.5], ["Zn", "2c", 0.5, 0.5, 0], ["Zn", "4i", 0, 0, 0.1696], ["Zn", "4j", 0.5, 0, 0.3327]], "relaxed_in": "r²SCAN", "starting_structure": "a calculated one from the Alexandria database"}, "values": {"filled_shells": {"Hf 5d": {"electrons_per_atom": 3.4, "centre_eV": -2.37, "lower_mark_eV": -5.7, "upper_mark_eV": -0.5}, "Rh 4d": {"electrons_per_atom": 8.2, "centre_eV": -3.46, "lower_mark_eV": -4.4, "upper_mark_eV": -2.1}, "Zn 3d": {"electrons_per_atom": 9.9, "centre_eV": -7.71, "lower_mark_eV": -7.9, "upper_mark_eV": -7.5}}, "states_at_the_fermi_level_per_eV_per_atom": 0.48, "mean_states_per_eV_per_atom_in_ranges_from_the_fermi_level": {"−1.5 to 0 eV": 0.57, "−0.3 to 0 eV": 0.37, "0 to 0.3 eV": 0.73, "0 to 1.5 eV": 0.78}, "shares_at_the_fermi_level_percent": {"Hf 5d": 69, "Rh 4d": 17, "Zn 3d": 1, "the rest": 13}, "states_at_the_fermi_level_per_eV_per_atom_of_its_element": {"Hf 5d": 0.67, "Rh 4d": 0.98, "Zn 3d": 0.011}}, "ground_state": {"method": "r²SCAN", "program": "our DFT code", "energy_above_hull_meV_per_atom": 48, "magnetic_order": "none"}, "notes_on_the_results": {"notes": ["Within 1.5 eV of the Fermi level the density of states, per eV and atom and averaged over about 0.1 eV, is highest (1.01) at +0.70 eV. Within 1.5 eV of the Fermi level it is lowest (0.36) at −0.20 eV."]}, "run_times": {"this_property": ["Our DFT code, r²SCAN single point with density of states (12 atoms, 8×8×8 k-mesh, 15×15×15 k-mesh for the density of states): 1.9 min on 16 vCPUs (Intel Xeon)."]}}